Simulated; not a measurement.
{"fragment": "I", "formula": "I", "covered_by": "CH2CHCH2*, 3 in the cell, or 2.9 a nm²", "face": "Ir(111)", "about": "Part of a network of reactions for the thermal atomic layer deposition of Ir on itself. The slab was cut from the crystal at rev-vdW-DF2's lattice (a = 3.859 Å), and is 11.1 Å thick, with its lowest 67% of atoms held. In rev-vdW-DF2's tests of this slab with Cl, CO and an adatom, a finer k-mesh than the energies' moved an energy of adsorption by up to 0.02 eV (1.0%), a wider cell (where the site was the same) by 0.05 eV (2.3%), and more held layers by 0.06 eV (2.9%), where the percentages are of those energies' mean size.", "method": "Plane-wave PAW DFT in our DFT code. rev-vdW-DF2 made the structures and vibrations, from starts that learned potentials proposed, and r²SCAN+rVV10, optB88-vdW and RPBE are single points on those structures. optB88-vdW is close kin to rev-vdW-DF2, so their agreement shows little. RPBE has no dispersion, so it binds large fragments too weakly, to the slab and to each other. A star marks what is adsorbed. Energies are electronic, with no zero-point energy unless they say so. PET-MAD ran with D3 dispersion. The slab is Ir96, with its lowest 64 atoms held, in a cell of 1.03 nm² by 27.5 Å, with a dipole correction. Its k-mesh is 2×2 shifted for structures and 3×3 shifted for energies, which are extrapolated from a Gaussian smearing of 0.2 eV. Each energy had a search for lower electronic states. rev-vdW-DF2's also tested for a magnet, and the other methods have spin only where it found one. In a bond or a structure the slab's atoms are marked (s) and the layer's (l), and z is from the slab's highest atom under the layer alone. Atoms count as bonded within 1.22 times the sum of their covalent radii plus 0.1 Å, and hollows of different stacking aren't told apart. Wavenumbers are with the slab held still, so by the reduced mass the stretch of a bond to one of its atoms is too low, by up to about half where that atom is much the lighter. The layer is held still too, so the stretch of a heavy atom's bond to one of its light atoms can be several times too low. The layer's copies are spectators, and whatever the equation names is added to them. Every structure has that same count, which stay whole on the slab but are arranged anew, and its energy is taken against the layer alone, as its own search arranged it, which needn't be the lowest way. What is added can squeeze the spectators into the rest of a small cell, which can cost more than on a wide face at this coverage. Only a metal atom that is added, bare or in a complex, may bond to spectators, and not if one of its ligands is their like. Any other bond to one counts as another species, and so as another step. Whether such a layer would form, or last at a process's temperature, isn't tested here.", "the_layer_alone_in_rev-vdW-DF2": {"copies_by_their_bonds": {"C to 1 Ir (×3)": 3}}, "known_errors": ["Against 9 binding energies of H, O and small molecules on Ru, Rh and Ir, derived from measurements, the mean absolute error was 0.33 eV (29% of the mean size) in rev-vdW-DF2, 0.49 (43%) in r²SCAN+rVV10, 0.33 (29%) in optB88-vdW and 0.29 (25%) in RPBE. In rev-vdW-DF2, all of them were too strong. RPBE's error is mostly that of NH₃ and two alkanes, which it binds too weakly or not at all. In rev-vdW-DF2, 7 differences between them of over 0.2 eV (0.61 on average) were 25% off, and 100% had the right sign. So rev-vdW-DF2 missed our pass mark (0.2 eV and 25%, with differences under 50% off and 85% right in sign). Trends between faces are barely tested. No measured case had a halogen, a precursor or a large ligand, or was on Mo or a compound.", "That check is of clean faces. Among spectators only two values were checked, water's binding among O on Ru and CO's barrier to burning among O on Rh (with 0.44 of a layer, against the measured 0.5), and the mean absolute error was 0.18 eV (20% of the mean size) in rev-vdW-DF2, 0.33 (37%) in r²SCAN+rVV10, 0.18 (21%) in optB88-vdW and 0.27 (30%) in RPBE. These are too few for a pass.", "A lower arrangement may exist. A fragment that is no step's reactant has seldom had such a start.", "Of 161 random states and tops on covered faces, a search twice as long from another seed found one lower by over 0.1 eV for 29 (18%), by 1.12 eV at most, and only a higher one for 25. It found one for 1 of the 2 that had none.", "In 14 random cases with no spin in the narrower cells, VASP's r²SCAN+rVV10 gave the saddles' heights over their two ends within 0.008 eV of this program's on average (1.0% of their mean size), and 0.04 eV at worst."], "search": "The learned potential PET-MAD relaxed 72 starts, and then 32 changes to the lowest. Some were set aside, as it bonded to a spectator (6 starts). Another learned potential relaxed the lowest again. DFT relaxed 5 of the proposed structures.", "reaction": "I(g) → I*", "its_energy_eV": {"covered": {"rev-vdW-DF2": -2.9, "r²SCAN+rVV10": -3.13, "optB88-vdW": -2.77, "RPBE": -1.79, "range": "1.34 eV, 51% of their mean size (0.36 eV without RPBE)", "signs": "agree"}, "clean": {"rev-vdW-DF2": -3.13, "r²SCAN+rVV10": -3.35, "optB88-vdW": -3.02, "RPBE": -2.37}}, "rise_from_the_clean_face_eV": {"rev-vdW-DF2": 0.22, "r²SCAN+rVV10": 0.22, "optB88-vdW": 0.25, "RPBE": 0.58, "range": "0.36 eV, 113% of their mean size (0.03 eV without RPBE)", "signs": "agree"}, "in_rev-vdW-DF2": {"bonded": "I to 3 Ir", "bonded_on_the_clean_face": "I to 3 Ir", "bonds_to_the_slab_Å": {"I1–Ir(s)": [2.77, 2.78, 2.8]}, "bader_charge_e": -0.06, "work_function_eV": {"the_layer_alone": 4.14, "with_it": 4.18}, "wavenumbers_cm-1": "52 56 108", "to_the_nearest_spectators_Å": ["I1–H(l) 3.27", "I1–H(l) 3.33", "I1–H(l) 3.44"], "structure_Å": "I1 0.00 0.00 2.06; Ir(s) 1.36 -0.84 -0.21; Ir(s) -0.02 1.56 -0.23; Ir(s) -1.39 -0.82 -0.23; H(l) -3.09 -0.98 2.51; H(l) 1.94 2.70 2.23; H(l) -0.65 3.36 2.42"}, "run_times": ["a search for a fragment's layers with the learned potential PET-MAD (152 atoms): 3,305 s on 16 vCPUs (AMD EPYC).", "anneals by molecular dynamics, and relaxations with a learned potential, and not DFT (120 atoms): 92 s on one shared H100.", "relaxations with a learned potential, and not DFT, 2 runs (120 to 121 atoms): 1 to 2 s each on one shared H100.", "rev-vdW-DF2 relaxation of a slab in our DFT code, 10 runs (120 to 121 atoms): 122 to 695 s each on 16 vCPUs (AMD EPYC, Intel Xeon).", "rev-vdW-DF2 single point on a slab in our DFT code, with a search for lower electronic states, 4 runs (120 to 121 atoms): 62 to 761 s each on 16 vCPUs (AMD EPYC, Intel Xeon).", "a search for a fragment's poses with the learned potential PET-MAD (97 atoms): 98 s on 16 vCPUs (AMD EPYC).", "a search for a fragment's poses among spectators with the learned potential PET-MAD (121 atoms): 358 s on 16 vCPUs (AMD EPYC).", "r²SCAN+rVV10 single point on a slab in our DFT code, with a search for lower electronic states, 2 runs (120 to 121 atoms): 280 to 332 s each on 16 vCPUs (AMD EPYC).", "optB88-vdW single point on a slab in our DFT code, with a search for lower electronic states, 2 runs (120 to 121 atoms): 81 to 205 s each on 16 vCPUs (AMD EPYC, Intel Xeon).", "RPBE single point on a slab in our DFT code, with a search for lower electronic states, 2 runs (120 to 121 atoms): 66 to 95 s each on 16 vCPUs (AMD EPYC).", "rev-vdW-DF2 force constants of an adsorbate by finite differences in our DFT code (121 atoms): 176 s on 16 vCPUs (AMD EPYC)."]}